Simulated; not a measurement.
{"formula": "Sc4CoCu3", "space_group": "P4/mmm", "property": "relaxed structure and formation energy", "method": {"name": "r²SCAN", "program": "dft", "known_error": "On magnetic metals in our tests, it missed measured formation enthalpies by 0.08 eV per atom and volumes by 2% on average. Its competing phases and elements may have used any of our builds. Put on one zero, their energies agreed within 0.13 meV per atom in nine of ten, but about one magnetic run in fifty ended in another state."}, "notes": ["A learned potential took the relaxation's first steps, and DFT finished it. No distortion of lower symmetry was looked for, except any that an order of spins or orbitals brings, so the crystal may be unstable against one.", "The hull is built from a list of measured and predicted phases of these elements, in the same method. Most of those were relaxed by a learned potential and then loosely by DFT, which in a few left the potential's cell as it was.", "In our tests the cohesive energies of 22 transition metals missed by 0.4 eV per atom on average, and a compound carries its elements' errors in proportion.", "The states at the Fermi level are averaged over about 0.1 eV.", "A label such as Sc1 counts that element's sites, in the structure's order.", "The formation energy is relative to hcp Sc (ferromagnetic in r²SCAN, unlike the real metal; the moments lower that metal by about 40 meV per Sc atom), ferromagnetic fcc Co (lower in r²SCAN than its usual form) and fcc Cu.", "Our list of phases has no other structure of this formula, so none was compared.", "r²SCAN puts the magnetic metals Cr, Fe and Co too low in energy beside many of their compounds, so one that has been made can seem unstable, most of all where that element is among its competing phases. In our tests, the formation energies of CoSb, Co₂P, Zr₂Co, HfCo₂, FeGe, FeSi and Cr₃Si lay about 0.1 to 0.2 eV per atom above measured ones, but those of Pt's alloys with Cr or Fe (CrPt₃, FePt, FePt₃ and Fe₃Pt) lay about as far below.", "r²SCAN can give a metal moments that are too large, or that the real one lacks, and can choose the wrong order."], "values": {"formation_energy_eV_per_atom": -0.281, "energy_above_hull_meV_per_atom": 1, "cohesive_energy_eV_per_atom": 4.35, "band_gap_eV": 0.0, "states_at_fermi_level_per_eV_per_atom": 0.61, "unenhanced_sommerfeld_coefficient_mJ_per_K2_per_mol_of_atoms": 1.43, "density_g_per_cm3": 5.36, "volume_Å3_per_atom": 16.63, "magnetic_order": "ferromagnetic", "kind_of_order_is_decided_in_this_method": true, "net_moment_μB_per_formula_unit": 0.56, "dimensions_of_bonding": 3, "is_polar": false, "nearest_neighbours_Å": {"Sc–Co": 2.74, "Sc–Cu": 2.8}, "neighbours": {"Sc1": "4 Co at 2.74 Å, 4 Cu at 2.81 Å and 6 Sc (1 at 3.05, 4 at 3.21 and 1 at 3.29 Å)", "Sc2": "8 Cu at 2.80 Å and 6 Sc (4 at 3.21, 1 at 3.26 and 1 at 3.29 Å)", "Co": "8 Sc at 2.74 Å, 2 Cu at 3.18 Å and 4 Co at 3.21 Å", "Cu1": "8 Sc at 2.80 Å and 6 Cu (4 at 3.21 and 2 at 3.27 Å)", "Cu2": "8 Sc (4 at 2.80 and 4 at 2.81 Å), 1 Co at 3.18 Å and 5 Cu (4 at 3.21 and 1 at 3.27 Å)"}, "lowest_mixture_of_other_formulas": [{"formula": "Sc3CoCu2", "space_group": "P4/mmm", "share_of_atoms": 0.75, "formation_energy_eV_per_atom": -0.286, "structure_is_from": "OQMD"}, {"formula": "ScCu", "space_group": "Pm-3m", "share_of_atoms": 0.25, "formation_energy_eV_per_atom": -0.27, "structure_is_from": "the Materials Project"}], "energy_above_that_mixture_meV_per_atom": 1}, "structure": {"cell": {"a": 3.211, "c": 12.905}, "sites": [["Sc", "2g", 0, 0, 0.1183], ["Sc", "2g", 0, 0, 0.3735], ["Co", "1c", 0.5, 0.5, 0], ["Cu", "1d", 0.5, 0.5, 0.5], ["Cu", "2h", 0.5, 0.5, 0.2465]], "relaxed_in": "r²SCAN", "before_relaxation": {"source": "a calculated one from the Alexandria database", "space_group": "P4/mmm", "cell": {"a": 3.21, "c": 13.039}, "sites": [["Sc", "2g", 0, 0, 0.1173], ["Sc", "2g", 0, 0, 0.372], ["Co", "1c", 0.5, 0.5, 0], ["Cu", "1d", 0.5, 0.5, 0.5], ["Cu", "2h", 0.5, 0.5, 0.246]]}}, "notes_on_the_results": {"notes": ["The relaxed crystal is itself among the listed phases, one from Alexandria."]}, "run_times": {"relaxation_and_ground_state": ["The learned potential PET-OMat, first guess at the structure, which DFT may not use (8 atoms): 9 s on 4 vCPUs (AMD EPYC).", "r²SCAN single point, 7 runs: from 9 s (8 atoms, 256 k-points, light settings) to 29 s (8 atoms, 676 k-points, spin-polarised) on 4 vCPUs (AMD EPYC), summing to 2.1 min.", "r²SCAN single point, 5 runs (spin-polarised): from 17 s (16 atoms, 128 k-points, light settings) to 34 s (16 atoms, 338 k-points) on 16 vCPUs (AMD EPYC), summing to 2.3 min.", "r²SCAN relaxation, 3 runs (spin-polarised): from 10 s (8 atoms, 288 k-points, 5 steps) to 52 s (16 atoms, 338 k-points, 4 steps) on 16 vCPUs, summing to 75 s.", "r²SCAN single point with band energies (8 atoms, 676 k-points, bands at 175 k-points, spin-polarised): 17 s on 16 vCPUs (AMD EPYC).", "Together these used 70 vCPU-minutes."]}}